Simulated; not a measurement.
{"formula": "La2CuGa4Al3", "space_group": "P-4m2", "property": "orbital make-up of the electronic states", "method": {"name": "r²SCAN, with Löwdin's projections of the states", "program": "our DFT code", "known_error": "In our tests on 61 crystals, our DFT code and VASP agreed within 0.05 eV on a centre and 1 point on a share nine times in ten, but another choice of orbitals often changes a share by 10 to 60% of itself, and typically moves a centre by 0.1 eV, or by 0.3 for an early metal's d and 0.7 for a metal's p."}, "notes": ["Our DFT code projects the states on free atoms' orbitals, made orthogonal by Löwdin's method, and our own script averages over energy, so counts and shares are approximate.", "A shell's centre is the mean energy of the middle 80% of its filled states, over all its element's atoms, and its marks are the means around their 10% and 90% points. Its count includes its share of the bonds, so a formally empty shell has one too.", "Energies are from the Fermi level, and states are counted down to −12 eV, or −17 for La 5d, Ga 4s, Ga 4p and Al 3p. A shell may have gaps between its marks, so its centre is a mean and needn't be a level. Weight in a distant band can pull a mark far out, and the centre too.", "Densities of states are of both spins, and are converged to about 5%, except beside narrow peaks and in dips. Those at the Fermi level are averaged over about 0.1 eV, so beside a steep edge they take in its tail.", "The rest of the states lies in shells that aren't named, such as most elements' outer s, or in no orbital, as between the atoms. Most metals' empty p shells aren't projected on, so their neighbours' counts and shares take in part of that weight.", "The d shell of La is wide enough to take in part of the neighbours' states, so its weight in the filled states and at the Fermi level can be too high.", "The f shell of La is empty in the free atom, so its count is mixed in from other states, and its weight in the filled states and at the Fermi level depends much on the projection."], "structure": {"cell": {"a": 4.338, "c": 10.575}, "sites": [["La", "2g", 0, 0.5, 0.2473], ["Cu", "1a", 0, 0, 0], ["Ga", "1c", 0.5, 0.5, 0.5], ["Ga", "1d", 0, 0, 0.5], ["Ga", "2g", 0, 0.5, 0.8715], ["Al", "1b", 0.5, 0.5, 0], ["Al", "2g", 0, 0.5, 0.6345]], "relaxed_in": "r²SCAN", "starting_structure": "a calculated one from the Alexandria database"}, "values": {"filled_shells": {"La 5d": {"electrons_per_atom": 2.2, "centre_eV": -2.65, "lower_mark_eV": -7.1, "upper_mark_eV": -0.7}, "La 4f": {"electrons_per_atom": 0.2, "centre_eV": -1.7, "lower_mark_eV": -4.8, "upper_mark_eV": -0.3}, "Cu 3d": {"electrons_per_atom": 9.7, "centre_eV": -3.28, "lower_mark_eV": -3.8, "upper_mark_eV": -2.4}, "Ga 4s": {"electrons_per_atom": 1.0, "centre_eV": -7.04, "lower_mark_eV": -9.6, "upper_mark_eV": -2.6}, "Ga 4p": {"electrons_per_atom": 2.3, "centre_eV": -3.25, "lower_mark_eV": -7.2, "upper_mark_eV": -1.0}, "Al 3p": {"electrons_per_atom": 2.0, "centre_eV": -3.84, "lower_mark_eV": -8.3, "upper_mark_eV": -1.2}}, "states_at_the_fermi_level_per_eV_per_atom": 0.23, "mean_states_per_eV_per_atom_in_ranges_from_the_fermi_level": {"−1.5 to 0 eV": 0.34, "−0.3 to 0 eV": 0.18, "0 to 0.3 eV": 0.31, "0 to 1.5 eV": 0.58}, "shares_at_the_fermi_level_percent": {"Ga 4p": 31, "La 5d": 28, "Al 3p": 16, "La 4f": 9, "Ga 4s": 7, "Cu 3d": 3, "the rest": 7}, "states_at_the_fermi_level_per_eV_per_atom_of_its_element": {"La 5d": 0.31, "La 4f": 0.097, "Cu 3d": 0.062, "Ga 4s": 0.039, "Ga 4p": 0.18, "Al 3p": 0.12}}, "ground_state": {"method": "r²SCAN", "program": "our DFT code", "energy_above_hull_meV_per_atom": 57, "magnetic_order": "none"}, "notes_on_the_results": {"notes": ["Within 1.5 eV of the Fermi level the density of states, per eV and atom and averaged over about 0.1 eV, is highest (1.01) at the upper end of that range. Within 1.5 eV of the Fermi level it is lowest (0.16) at −0.15 eV."]}, "run_times": {"this_property": ["Our DFT code, r²SCAN single point with density of states (10 atoms, 256 k-points, 1,575-point k-mesh for the density of states): 26 s on 16 vCPUs (AMD EPYC)."]}}